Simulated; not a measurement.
{"formula": "C8H15N3O2S", "space_group": "P-1", "property": "band gap", "method": {"name": "HSE06, without phonons or spin–orbit coupling, but for the values that name the coupling", "program": "dft", "known_error": "In our tests on crystals of molecules or rare-gas atoms, HSE06's gap was 2 to 4.6 eV narrower than our G₀W₀'s and 3.8 narrower than one measured band gap, though 0.3 above one edge of absorption."}, "notes": ["HSE06's band edges were sought on its k-mesh, at points where the ground state's bands lie at or near their edges, and where its own levels pointed to a narrower gap. So a place that symmetry doesn't fix is usually taken from those bands, and is only rough.", "Coordinates of k are in the reciprocal axes of the conventional cell."], "structure": {"cell": {"a": 8.326, "b": 8.696, "c": 8.845, "alpha": 99.28, "beta": 117.36, "gamma": 108.91}, "sites": [["C", "2i", 0.0772, 0.0384, 0.2795], ["C", "2i", 0.0969, 0.3748, 0.6439], ["C", "2i", 0.1393, 0.0278, 0.8808], ["C", "2i", 0.2159, 0.7779, 0.858], ["C", "2i", 0.2807, 0.5222, 0.8194], ["C", "2i", 0.3463, 0.0087, 0.7584], ["C", "2i", 0.4084, 0.7545, 0.7215], ["C", "2i", 0.4283, 0.9135, 0.7018], ["H", "2i", 0.0413, 0.6186, 0.3807], ["H", "2i", 0.0829, 0.037, 0.405], ["H", "2i", 0.0864, 0.2494, 0.6546], ["H", "2i", 0.1087, 0.3825, 0.5271], ["H", "2i", 0.1401, 0.9543, 0.2495], ["H", "2i", 0.145, 0.0105, 1.0018], ["H", "2i", 0.1716, 0.1715, 0.3018], ["H", "2i", 0.2302, 0.1652, 0.9142], ["H", "2i", 0.2652, 0.52, 0.9346], ["H", "2i", 0.2616, 0.5652, 0.2356], ["H", "2i", 0.4197, 0.5149, 0.8501], ["H", "2i", 0.4449, 0.6495, 0.4603], ["H", "2i", 0.4514, 0.5103, 0.3111], ["H", "2i", 0.4974, 0.7144, 0.3055], ["H", "2i", 0.5115, 0.9662, 0.6428], ["O", "2i", 0.3581, 0.1525, 0.7461], ["O", "2i", 0.4737, 0.6603, 0.6676], ["N", "2i", 0.2395, 0.9337, 0.8358], ["N", "2i", 0.3062, 0.6938, 0.8061], ["N", "2i", 0.4139, 0.6114, 0.3279], ["S", "2i", 0.0823, 0.6927, 0.9468]], "relaxed_in": "r²SCAN+rVV10", "starting_structure": "a measured one from the Crystallography Open Database"}, "values": {"band_gap_eV": 4.15, "gap_type": "indirect, but nearly direct", "valence_top_at": "zone-boundary point k = (0, 0, 0.5)", "conduction_bottom_at": "Γ", "least_direct_gap_eV": 4.18, "least_direct_gap_at": "near k = (0.11, 0.08, 0.06)", "band_gap_with_spin_orbit_eV": 4.15}, "ground_state": {"method": "r²SCAN+rVV10", "program": "dft", "energy_above_hull_meV_per_atom": 114, "band_gap_eV": 3.31, "magnetic_order": "none"}, "notes_on_the_results": {"notes": ["Spin–orbit coupling doesn't change the gap in r²SCAN on this structure, and so is taken not to change HSE06's.", "The remaining notes are on the crystal's structure and ground state.", "Its volume ends 6% smaller than in the measured structure from which it began. The calculation leaves out thermal and zero-point expansion."]}, "run_times": {"this_property": ["HSE06 single point with band energies (58 atoms, 18 k-points, bands at 8 k-points): 22 s on 32 vCPUs (Intel Xeon).", "r²SCAN single point, 2 runs (58 atoms): 8 s (3×3×3 k-mesh) and 20 s (100 k-points) on 16 vCPUs (AMD EPYC).", "r²SCAN single point with band energies, 3 runs (58 atoms, 3×3×3 k-mesh): from 10 s (bands at 15 k-points) to 22 s (bands at 106 k-points) on 16 vCPUs (AMD EPYC), summing to 47 s.", "r²SCAN+SOC single point with band energies (58 atoms, 3×3×3 k-mesh, with a search for the band edges over many further k-points): 23 s on 16 vCPUs (AMD EPYC).", "Together these used 38 vCPU-minutes.", "Of these, the runs added for a study of the band edges with spin–orbit coupling (methods run: r²SCAN, r²SCAN+SOC) used 26 vCPU-minutes.", "A calculation may also rest on runs that weren't added for it."]}}